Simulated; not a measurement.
{"material": "amorphous Ba₀.₉Hf₀.₁O₁.₁ on InAlAs₂", "family": "amorphous insulators on silicon, germanium and other cubic channels", "design": {"channel": "InAlAs2", "host": "Ba", "guest": "Hf", "share": 0.1, "nitrogen": 0}, "what": "one cell of amorphous Ba₀.₉Hf₀.₁O₁.₁", "formula": "Ba39Hf4O47", "method": "Quenched from the melt with the learned potential PET-MAD, which also gave the vibrations, and relaxed with its cell in r²SCAN (our DFT code). The gap with vibrations is from one snapshot, so its difference from the gap at rest is noisy. A gap is at Γ. It passes over one filled level for every 20 anions, and up to as many empty ones that are spread over fewer than ten atoms. Our DFT code is version 0.2.0, and VASP is version 6.6.1, in our patched build r10. PET-MAD gives forces in two ways, as the gradient of its energy and by a quicker direct prediction, which needn't agree with it. This cell was quenched with the gradient, and the glasses in the method's own check against measurements with the direct forces. The optical permittivity is from r²SCAN in VASP.", "check_against_measurements": {"summary": "This method failed its check, against internal photoemission from one group on 12 channels and photoemission from seven groups on silicon. Between channels, a change in the insulator's conduction edge over the channel's valence edge was 0.68 eV off (root mean square), where 0.5 was allowed and predicting no change gives 0.70. A change of insulator was 0.69 eV off for electrons, against 0.64, and 0.87 for holes, against 0.92. Without silica, both were about twice as far off as predicting no change. Against internal photoemission, the conduction edges of insulators other than silica lay 0.5 eV too low on silicon, on average, and 0.5 eV too high on germanium. Barriers for holes were 0.7 eV too high on average, and Al₂O₃'s and HfO₂'s on silicon 0.9 to 2.3 eV too high. Nine of the alloy channels weren't compared, SiGe among them. The channel's gap, which the barrier for electrons subtracts, is unchecked, as are the density, the permittivity and the bonds.", "properties": {}}, "caveats": ["By our own rule, a cell is partly crystallised if its cations' strongest Bragg peak is over half a perfect crystal's. Glassy ones have 0.15 to 0.4 of it, and some lie between.", "The hybrid's gaps of these glasses can miss those of real films by about 2 eV either way. Silica's is 9.9 eV against a measured 8.9 (Afanas'ev and Stesmans, 2000)."], "quench_ps": 13.8, "partly_crystallised": false, "density_g_cm3": 5.289, "optical_permittivity_zz": 3.518, "gap_ev": {"r2scan": 2.538, "hse06": 3.405, "dielectric_dependent_pbe0": 4.403, "dielectric_dependent_pbe0_with_vibrations": 4.15}, "cations": {"Ba": {"anions_around": 4.769, "median_bond_angstrom": 2.644}, "Hf": {"anions_around": 4.25, "median_bond_angstrom": 1.964}}, "largest_force_left_ev_angstrom": 0.062, "structure_from_learned_potential": {"lattice_angstrom": [[12.982, 0.0, 0.0], [0.0, 12.982, 0.0], [0.0, 0.0, 12.982]], "sites_fractional": [["Ba", 0.6075, 0.7196, 0.9661], ["O", 0.2917, 0.3966, 0.0017], ["O", 0.2417, 0.7701, 0.2884], ["Ba", 0.3652, 0.2228, 0.9849], ["Ba", 0.9136, 0.7492, 0.4968], ["O", 0.5672, 0.5571, 0.3711], ["Ba", 0.4056, 0.7886, 0.7811], ["O", 0.7664, 0.9457, 0.8316], ["Hf", 0.1333, 0.0676, 0.9179], ["O", 0.5312, 0.6656, 0.1399], ["Ba", 0.8483, 0.9302, 0.0066], ["Ba", 0.0941, 0.7617, 0.9273], ["Ba", 0.3594, 0.9085, 0.0792], ["O", 0.9303, 0.3839, 0.0415], ["Ba", 0.0754, 0.0137, 0.1931], ["Ba", 0.0694, 0.5812, 0.6863], ["O", 0.0615, 0.3549, 0.2872], ["Ba", 0.829, 0.9812, 0.3544], ["Ba", 0.3815, 0.5749, 0.0456], ["O", 0.558, 0.1922, 0.022], ["O", 0.5608, 0.1688, 0.3752], ["Ba", 0.4284, 0.0326, 0.3767], ["O", 0.0766, 0.8311, 0.1143], ["O", 0.2574, 0.7261, 0.037], ["Hf", 0.1513, 0.872, 0.6954], ["O", 0.4456, 0.6079, 0.8505], ["O", 0.0249, 0.8677, 0.6168], ["Ba", 0.6097, 0.9466, 0.6002], ["Ba", 0.3276, 0.1143, 0.6787], ["Ba", 0.1249, 0.4285, 0.1063], ["Ba", 0.8114, 0.2067, 0.4869], ["Ba", 0.5712, 0.5631, 0.7101], ["O", 0.751, 0.9702, 0.1682], ["O", 0.192, 0.1744, 0.8303], ["Ba", 0.3314, 0.4499, 0.8156], ["O", 0.9869, 0.4089, 0.7775], ["O", 0.9572, 0.6702, 0.8275], ["Ba", 0.5814, 0.2626, 0.6873], ["Ba", 0.5934, 0.0378, 0.8857], ["Ba", 0.1046, 0.1991, 0.4097], ["O", 0.9962, 0.0915, 0.9725], ["O", 0.4565, 0.4082, 0.6066], ["O", 0.2599, 0.9393, 0.6189], ["Ba", 0.1625, 0.8859, 0.423], ["O", 0.5598, 0.8781, 0.4168], ["O", 0.7815, 0.0196, 0.5517], ["O", 0.7782, 0.6844, 0.3463], ["O", 0.7452, 0.3852, 0.3038], ["Ba", 0.7857, 0.7465, 0.7657], ["Ba", 0.9111, 0.2686, 0.9004], ["Ba", 0.6132, 0.3619, 0.952], ["O", 0.9714, 0.1863, 0.5914], ["O", 0.5719, 0.757, 0.6852], ["O", 0.7931, 0.7381, 0.0382], ["O", 0.2706, 0.2515, 0.5437], ["O", 0.1213, 0.9414, 0.8294], ["Ba", 0.6252, 0.7032, 0.4833], ["Ba", 0.8776, 0.5666, 0.9679], ["Ba", 0.6099, 0.8421, 0.2294], ["Ba", 0.0997, 0.2876, 0.6873], ["Ba", 0.3897, 0.6265, 0.3261], ["O", 0.0488, 0.6155, 0.1628], ["O", 0.9333, 0.1352, 0.3208], ["O", 0.0028, 0.5827, 0.4997], ["O", 0.4852, 0.9867, 0.2026], ["Hf", 0.3184, 0.3959, 0.5474], ["O", 0.1964, 0.7384, 0.7417], ["O", 0.4843, 0.8824, 0.9336], ["O", 0.7741, 0.6342, 0.6023], ["Ba", 0.5738, 0.3602, 0.4162], ["Ba", 0.9089, 0.7457, 0.2051], ["Ba", 0.6227, 0.1283, 0.1907], ["Ba", 0.9052, 0.024, 0.6889], ["O", 0.7085, 0.5701, 0.8555], ["O", 0.1993, 0.046, 0.3356], ["O", 0.2197, 0.4505, 0.6466], ["O", 0.2538, 0.5726, 0.1946], ["O", 0.5094, 0.0751, 0.708], ["O", 0.7181, 0.3658, 0.5616], ["Ba", 0.6803, 0.561, 0.2237], ["Ba", 0.891, 0.2966, 0.2137], ["O", 0.2272, 0.0537, 0.0315], ["Ba", 0.123, 0.5187, 0.3605], ["Hf", 0.175, 0.7094, 0.1658], ["Ba", 0.8218, 0.5023, 0.4503], ["Ba", 0.8111, 0.4528, 0.7157], ["O", 0.9834, 0.87, 0.3443], ["O", 0.4663, 0.3183, 0.8366], ["O", 0.3077, 0.4723, 0.4191], ["O", 0.7284, 0.3004, 0.8217]]}, "structure_after_r2scan": {"lattice_angstrom": [[12.989, -0.27, -0.178], [-0.27, 12.443, 0.138], [-0.178, 0.138, 13.26]], "sites_fractional": [["Ba", 0.6085, 0.7188, 0.9787], ["O", 0.2915, 0.3764, 0.0203], ["O", 0.2275, 0.8103, 0.2223], ["Ba", 0.3956, 0.2157, 0.9863], ["Ba", 0.8894, 0.7605, 0.5045], ["O", 0.5421, 0.5399, 0.3644], ["Ba", 0.4137, 0.7945, 0.7831], ["O", 0.781, 0.9378, 0.862], ["Hf", 0.1606, 0.0829, 0.89], ["O", 0.5097, 0.6952, 0.1486], ["Ba", 0.8584, 0.9268, 0.0343], ["Ba", 0.0976, 0.7876, 0.8935], ["Ba", 0.3849, 0.888, 0.0813], ["O", 0.8803, 0.3799, 0.0312], ["Ba", 0.1212, 0.9877, 0.1579], ["Ba", 0.0714, 0.5969, 0.6711], ["O", 0.0701, 0.3349, 0.2535], ["Ba", 0.8522, 0.9982, 0.3626], ["Ba", 0.3734, 0.5657, 0.0556], ["O", 0.5828, 0.19, 0.0328], ["O", 0.5673, 0.1282, 0.4461], ["Ba", 0.4145, 0.0092, 0.3743], ["O", 0.0462, 0.8087, 0.0785], ["O", 0.2214, 0.6869, 0.0074], ["Hf", 0.1739, 0.8922, 0.66], ["O", 0.4381, 0.6116, 0.8713], ["O", 0.0517, 0.8675, 0.5787], ["Ba", 0.5935, 0.9542, 0.5746], ["Ba", 0.3446, 0.1385, 0.656], ["Ba", 0.1152, 0.4135, 0.0893], ["Ba", 0.7998, 0.1863, 0.5395], ["Ba", 0.5503, 0.542, 0.7467], ["O", 0.7644, 0.0035, 0.1883], ["O", 0.2247, 0.2067, 0.8177], ["Ba", 0.3124, 0.4327, 0.8349], ["O", 0.0003, 0.4184, 0.7681], ["O", 0.9508, 0.6869, 0.8147], ["Ba", 0.5832, 0.2686, 0.7028], ["Ba", 0.6148, 0.0431, 0.8878], ["Ba", 0.1192, 0.1972, 0.3845], ["O", 0.0313, 0.0931, 0.9576], ["O", 0.4507, 0.4027, 0.6006], ["O", 0.2812, 0.9612, 0.5794], ["Ba", 0.1622, 0.8716, 0.3983], ["O", 0.5189, 0.8341, 0.4127], ["O", 0.7904, 0.9485, 0.5639], ["O", 0.7581, 0.6854, 0.355], ["O", 0.7239, 0.3781, 0.2958], ["Ba", 0.7627, 0.7497, 0.7603], ["Ba", 0.9138, 0.2565, 0.881], ["Ba", 0.6601, 0.3675, 0.9682], ["O", 0.9302, 0.1732, 0.6847], ["O", 0.5674, 0.745, 0.6879], ["O", 0.7798, 0.7319, 0.0804], ["O", 0.2437, 0.2817, 0.5267], ["O", 0.1353, 0.9777, 0.7785], ["Ba", 0.6049, 0.6726, 0.501], ["Ba", 0.8864, 0.5855, 0.9798], ["Ba", 0.6243, 0.8406, 0.2483], ["Ba", 0.0917, 0.2881, 0.6745], ["Ba", 0.3891, 0.6574, 0.3225], ["O", 0.0328, 0.5946, 0.1691], ["O", 0.9178, 0.1826, 0.3911], ["O", 0.9953, 0.5857, 0.4818], ["O", 0.4934, 0.9882, 0.208], ["Hf", 0.309, 0.4251, 0.5507], ["O", 0.2106, 0.7586, 0.7232], ["O", 0.5049, 0.8812, 0.9374], ["O", 0.777, 0.6293, 0.602], ["Ba", 0.5695, 0.3433, 0.4304], ["Ba", 0.9079, 0.731, 0.2271], ["Ba", 0.6253, 0.1379, 0.2071], ["Ba", 0.9127, 0.9839, 0.7171], ["O", 0.7112, 0.5707, 0.8674], ["O", 0.2143, 0.0447, 0.3194], ["O", 0.2245, 0.4662, 0.6608], ["O", 0.2433, 0.5787, 0.199], ["O", 0.5134, 0.0722, 0.7158], ["O", 0.7166, 0.3649, 0.568], ["Ba", 0.658, 0.5581, 0.2277], ["Ba", 0.8766, 0.2938, 0.2186], ["O", 0.2549, 0.0313, 0.9931], ["Ba", 0.1141, 0.512, 0.3467], ["Hf", 0.1553, 0.6979, 0.138], ["Ba", 0.8175, 0.4954, 0.4496], ["Ba", 0.8162, 0.4651, 0.7239], ["O", 0.9964, 0.8951, 0.3102], ["O", 0.4839, 0.3443, 0.8495], ["O", 0.2881, 0.5278, 0.4409], ["O", 0.7316, 0.2924, 0.8227]]}, "run_times": ["r²SCAN and HSE06 on the channel's crystal in our DFT code (8 atoms): 322 s on 16 vCPUs (Intel Xeon).", "melt and quench of the insulator on the channel with PET-MAD, 10 runs (224 atoms): 438 to 1,034 s each on 16 vCPUs (AMD EPYC, Intel Xeon).", "r²SCAN relaxation of the stack in our DFT code, 10 runs (224 atoms): 404 to 676 s each on 16 vCPUs (AMD EPYC, Intel Xeon).", "melt, quench and vibrations of the glass with PET-MAD, on its energy's gradient, 6 runs (90 atoms): 2,021 to 2,104 s each on 4 vCPUs (AMD EPYC).", "r²SCAN relaxation of the glass in our DFT code, 6 runs (90 atoms): 388 to 1,434 s each on 16 vCPUs (Intel Xeon).", "levels of the glass in our DFT code, once with HSE06 and twice with dielectric-dependent PBE0, 6 runs (90 atoms): 337 to 1,194 s each on 16 vCPUs (AMD EPYC, Intel Xeon)."]}